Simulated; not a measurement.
{"film": "amorphous In–Ga–Zn oxide (In:Ga:Zn = 1:3:6)", "defect": "one added H", "method": "Plane-wave PAW DFT in VASP 6.6.1, with the potentials In_d, Ga_d_GW, Zn, O and H, at 450 eV, in a periodic amorphous cell of about 72 metal atoms, made self-consistent at the one k-point (¼, ¼, ¼). Each run begins with a rough one in PBEsol, which in a charged cell gives a BRMIX warning, as it starts from neutral atoms. Every run is a single point at a structure that r²SCAN relaxed in our DFT code, in a cell that a learned potential had quenched. A defect's structure is a minimum from a search about one site. It needn't be the lowest there, nor its charge the stable one. The cell has one defect for about 100 O, and a uniform background cancels any charge. Its O are matched to the perfect film's by the least movement, which also names any vacant site, and a distance from the defect is from the nearest of that site and its H. r²SCAN and LAK are meta-GGAs, and HSE06 is a screened hybrid. A quadrupole coupling, as NMR sees it, is C_Q = eQV_zz/h, where V_zz is the largest principal value in size of the electric field gradient at the nucleus, with the atoms at rest and no spin. η is that tensor's asymmetry, from 0 to 1, and near 1 the sign of C_Q means little. Q is 2.85783 for ²H, −25.58 for ¹⁷O, 772 for ¹¹⁵In, 107 for ⁷¹Ga and 122 for ⁶⁷Zn, in mb (Pyykkö, Mol. Phys. 116, 1328, 2018), the last good to 8%. The cores are frozen, so their polarisation is left out. The atoms described are any H, any hydroxyl's O, the nearest metal to any H on metal and, where electrons are trapped, the nearby metal or pair of metals whose spheres gain most s electrons in r²SCAN. Beside an H, those must also match the metals that hold the electrons in our DFT code. If that leaves no O or no metal, the most changed one is added, which is that within 4 Å whose 1s level the defect moves most, up or down. In, Ga and Zn count as bonded to O within 2.65, 2.35 and 2.5 Å, and to H within 2.45, 2.2 and 2.25, and H to O within 1.3.", "film's_making": "The film is modelled by 8 cubic, periodic and stoichiometric cells of 154 atoms, with no surface and no hydrogen of their own. A learned potential cooled each from a melt, at 10 K/ps from 1,900 to 700 K, at no pressure. r²SCAN relaxed the cells to zero pressure, though a cube keeps a shear stress of about 1 GPa, and aged them: it put a vacancy (neutral, and +2) or a proton at each O, or a hydride beside each metal atom, relaxed, undid that and relaxed again, and kept any form that was over 0.04 eV lower with no O–O or metal–metal bond. A wider search can still find lower ones. A sputtered or ALD film isn't made so, and its structure may differ.", "known_errors": "Against PySCF's r²SCAN with all electrons in 11 small molecules, the gradients at In, Ga and Zn were on average 10 to 12% too small with the usual potentials, and 2 to 4% with semicore ones, which free the next s and p shells. With either they were about 4% too small at O, and 3% too large at H. In four cells of amorphous InGaZnO₄, semicore potentials raised In's by 10%, Ga's by 9% and Zn's by 4%. No value here is corrected for that. In five defects' cells with the usual potentials, a cutoff of 600 eV or four k-points moved an element's in r²SCAN by under 1% on average. No larger cell was tried, and no second code has repeated a film.", "lab_check": "Against seven measured couplings of Zn, Ga and O in crystalline oxides and hydroxides, r²SCAN's median miss was 20%, which misses our bar of 15%, LAK's 20% and HSE06's 18%. r²SCAN's were 20 to 26% too small at three Ga, 43% at the one Zn, and up to 17% too large at three O. With semicore potentials, which we tried afterwards, its median miss was 18%. We found none at In or H, or in a film.", "series": "Quadrupole couplings: added H atoms in amorphous In–Ga–Zn oxide (In:Ga:Zn = 1:3:6)", "cell": {"name": "cell 6, site 112", "atoms_with_no_defect": "In7 Ga21 Zn42 O84", "side_Å": 12.43, "film's_density_g/cm³": 5.44}, "charge": "+1", "hydrogen_is": "a hydroxyl", "atoms_within_4_Å_of_the_defect_or_described_below,_by_their_numbers_in_this_cell,_xyz_in_Å": "H 154: 0.00 0.00 0.00; O 76: 0.13 -0.06 0.99; O 144: 0.05 0.42 -1.55; Zn 34: 2.07 -0.19 -1.13; Zn 28: -1.67 -0.44 1.72; Zn 67: 0.72 1.87 1.48; Ga 22: -0.79 2.09 -1.30; Zn 37: 1.46 -1.53 1.54; O 121: -0.01 2.94 0.12; Zn 65: -1.08 -2.77 -0.04; O 94: -2.69 1.01 0.95; Ga 8: -0.61 -0.66 -2.91; O 120: -1.16 -2.10 -1.89; O 119: 2.94 -0.77 0.56; O 101: -2.66 -1.73 0.57; O 131: 0.80 -3.23 0.78; O 151: 2.12 -2.02 -1.78; O 112: 2.75 1.47 -1.88; O 149: -2.63 2.11 -1.45; O 71: 2.74 2.22 1.13; In 4: -3.67 0.02 -0.58; O 70: 1.06 -1.52 3.39; O 88: 0.61 2.05 3.34; O 82: -1.67 -0.72 3.56; Zn 32: 3.46 0.48 1.95", "nuclei": [{"nucleus": "²H of atom 154", "is": "a hydroxyl's H", "neighbours_(and_how_many_O_each_metal_has)": "nearest O at 0.997 and 1.61 Å; its O has Zn at 1.98 Å (4 O), Zn at 2.05 Å (4 O), Zn at 2.08 Å (4 O)", "C_Q_MHz": {"r²SCAN": 0.193, "LAK": 0.19, "HSE06": 0.193}, "η": {"r²SCAN": 0.02, "LAK": 0.02, "HSE06": 0.02}}, {"nucleus": "¹⁷O of atom 76", "is": "a hydroxyl's O", "neighbours_(and_how_many_O_each_metal_has)": "Zn at 1.98 Å (4 O), Zn at 2.05 Å (4 O), Zn at 2.08 Å (4 O); H at 0.997 Å", "from_the_defect_Å": 1.0, "in_the_perfect_film": "Zn at 1.95 Å (4 O), Zn at 1.99 Å (4 O), Zn at 2.01 Å (4 O), Zn at 2.11 Å (4 O)", "moved_from_there_Å": 0.33, "in_the_perfect_film_in_r²SCAN": {"C_Q_MHz": 3.48, "η": 0.3}, "C_Q_MHz": {"r²SCAN": -3.81, "LAK": -4.16, "HSE06": -3.88}, "η": {"r²SCAN": 0.44, "LAK": 0.39, "HSE06": 0.43}}, {"nucleus": "⁶⁷Zn of atom 28", "is": "the most changed metal within 4 Å", "neighbours": "O at 1.86, 1.92, 1.98 and 1.99 Å; nearest metal Zn at 2.98 Å", "from_the_defect_Å": 2.44, "in_the_perfect_film": "O at 1.89, 1.95, 2.02 and 2.03 Å; nearest metal Zn at 2.86 Å", "moved_from_there_Å": 0.35, "in_the_perfect_film_in_r²SCAN": {"C_Q_MHz": 20.2, "η": 0.8}, "C_Q_MHz": {"r²SCAN": -20.0, "LAK": -20.1, "HSE06": -20.8}, "η": {"r²SCAN": 0.49, "LAK": 0.49, "HSE06": 0.45}}], "other_atoms_within_4_Å": {"columns": "the atom (and its neighbours), its distance from the defect in Å, C_Q in MHz in the perfect film in r²SCAN, the same here in r²SCAN, LAK and HSE06, and η here in r²SCAN", "rows": ["O 144 (Ga2Zn, was InGa2Zn) 1.61 2.78 4.53 4.28 4.69 0.50", "Zn 34 (4 O) 2.37 34.6 26.2 26.7 26.5 0.77", "Zn 67 (4 O) 2.50 13.6 -29.1 -29.3 -30.6 0.09", "Ga 22 (4 O) 2.59 24.4 10.6 10.7 11.1 0.96", "Zn 37 (4 O) 2.61 -27.3 21.7 22.2 22.5 0.92", "O 121 (GaZn2) 2.94 5.16 4.73 4.38 4.93 0.94", "Zn 65 (4 O) 2.97 -14.6 -14.4 -14.6 -14.9 0.76", "O 94 (InGaZn, was InGa2Zn) 3.02 -1.69 4.05 3.80 4.22 0.81", "Ga 8 (4 O, was 5 O) 3.05 7.5 19.3 19.3 20.0 0.39", "O 120 (GaZn2) 3.05 5.01 5.57 5.32 5.68 0.45", "O 119 (Zn4) 3.09 2.02 2.10 2.02 2.16 0.81", "O 101 (In2Zn2) 3.22 3.18 -3.10 -2.91 -3.23 0.82", "O 131 (GaZn3) 3.42 -2.42 2.46 2.42 2.52 0.93", "O 151 (InGaZn2) 3.43 2.56 2.59 2.47 2.67 0.69", "O 112 (GaZn3) 3.64 3.28 -2.59 -2.53 -2.66 0.73", "O 149 (InGaZn2, was GaZn3) 3.67 2.87 4.14 3.96 4.24 0.16", "O 71 (GaZn3) 3.70 -4.02 -4.32 -4.18 -4.46 0.39", "In 4 (6 O) 3.71 -125 -292 -289 -309 0.39", "O 70 (GaZn2) 3.86 3.56 3.24 3.10 3.31 0.76", "O 88 (Zn3, was Zn4) 3.97 -1.23 2.88 2.61 3.05 0.56", "O 82 (GaZn2) 4.00 3.37 3.25 3.00 3.41 0.68", "Zn 32 (4 O) 4.00 -10.0 -14.6 -14.9 -15.4 0.18"]}, "run_times": ["r²SCAN ground state, with core levels and field gradients, in VASP, 2 runs (154 to 155 atoms): 319 to 434 s each on 16 vCPUs (AMD EPYC, Intel Xeon).", "LAK ground state, with core levels and field gradients, in VASP (155 atoms): 502 s on 16 vCPUs (Intel Xeon).", "HSE06 ground state, with core levels and field gradients, in VASP (155 atoms): 2,918 s on 16 vCPUs (AMD EPYC)."]}